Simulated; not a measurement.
{"formula": "KTiCl4", "space_group": "C2/c", "property": "magnetic ordering temperature, exchange couplings and magnons", "method": {"name": "r²SCAN+U+rVV10 (U = 1.4 eV on Ti) fit to collinear orders' energies, with a classical Monte Carlo", "program": "The DFT code and UppASD 6.0.2", "known_error": "On oxides and fluorides with a U it was mostly too low, and came within a quarter of the measured ordering temperature for 7 of 9 in our first test but only 1 of 11 in a second, where it gave 0.1 to 2 times the measured one, and it was far too high for a ferromagnetic iodide."}, "notes": ["These values belong to the calculated collinear order, which may well not be the real one, and another order would have others.", "The couplings are from the energies of collinear orders, with the relaxed crystal held. 10 runs were made, in cells of up to 24 atoms. The k-meshes have 12 to 24 points.", "The Curie–Weiss temperature is much rougher than an ordering temperature, and can have the wrong sign where couplings compete.", "A coupling's neighbours are the number of such pairs that an atom of its first site has, on average.", "With the same couplings, quantum spins S would have mean-field and Curie–Weiss temperatures (S + 1)/S times as large as these classical ones.", "With a U the couplings and magnons may still be too strong. Classical spins order too low, which can hide that in the temperature.", "The remaining notes are on the crystal's structure and ground state.", "In our tests on five chlorides and bromides, the gap in r²SCAN with a U was up to 1.5 eV too narrow.", "r²SCAN+U+rVV10 can choose the wrong magnetic order, or give one to a crystal that really has none.", "A U can give moments to a compound with one d electron that really has none, as it does the metal SrVO₃, and VO₂, whose ions really pair."], "caution": "The crystal's structure or ground state is in some doubt; see the notes after the results.", "values": {"curie_temperature_K": 2.4, "mean_field_temperature_K": 7.7, "curie_weiss_temperature_K": 7.7, "model_keeps_the_order": true, "magnon_bandwidth_meV": 9.4, "spin_wave_stiffness_meV_Å2": 6.1, "exchange_stiffness_pJ_per_m": 0.01, "mean_spins_with_what_they_induce_μB": {"Ti": 1.0}, "chief_couplings": [{"pair": "Ti–Ti", "distance_Å": 3.7, "neighbours": 2, "J_meV": 1.08}, {"pair": "Ti–Ti", "distance_Å": 6.38, "neighbours": 2, "J_meV": -0.18}, {"pair": "Ti–Ti", "distance_Å": 6.76, "neighbours": 2, "J_meV": 0.1}]}, "structure": {"cell": {"a": 9.472, "b": 13.666, "c": 6.376, "beta": 112.29}, "sites": [["K", "4e", 0, 0.2278, 0.25], ["Ti", "4e", 0, 0.5689, 0.25], ["Cl", "8f", 0.1512, 0.4364, 0.1663], ["Cl", "8f", 0.1741, 0.3151, 0.7164]], "relaxed_in": "r²SCAN+U+rVV10 (U = 1.4 eV on Ti)", "starting_structure": "a calculated one from the Alexandria database"}, "ground_state": {"method": "r²SCAN+U+rVV10", "program": "dft", "energy_above_hull_meV_per_atom": 44, "magnetic_order": "ferromagnetic", "kind_of_order_is_decided_in_this_method": false}, "notes_on_the_results": {"notes": ["They are fitted to E = −Σ J e·e over pairs of unit vectors, so a positive J favours parallel spins. There are 3 couplings, out to 6.8 Å, which take in those of longer bonds. The fit misses the energies by 0.02 meV per spin, where those energies span 2.4 meV per spin.", "All of one atom's couplings add up to: Ti +1.99 meV.", "In the model this order is stable against every small turn, so no spiral, canting or other order lies lower.", "The magnons are from linear spin-wave theory without anisotropy. Their stiffness is the geometric mean of three principal values that run from 3.4 to 8.3 meV Å².", "The remaining notes are on the crystal's structure and ground state.", "The magnetic order is undecided, since the lowest states are too close to rank with confidence.", "The gap depends on the order: in r²SCAN+U+rVV10 and on the same k-points, another state, with opposed spins and no net moment, has a gap that is 0.05 eV wider."]}, "run_times": {"this_property": ["r²SCAN+U+rVV10 single point, 2 runs (12 atoms, 24 k-points, spin-polarised): 29 to 44 s each on 4 vCPUs (Intel Xeon).", "r²SCAN+U+rVV10 single point, 8 runs (24 atoms, spin-polarised): from 12 s to 26 s (both of those: 12 k-points) on 16 vCPUs (Intel Xeon), summing to 2.4 min.", "UppASD, classical Heisenberg Monte Carlo temperature scan with the model's ground state and spin waves (2 spins and 6 couplings per cell, supercells of some thousands of spins): 15 s on 16 vCPUs (Intel Xeon).", "Together these used 47 vCPU-minutes."]}}